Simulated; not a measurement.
{"formula": "Ba3CaGa3", "space_group": "P6_3/mmc", "property": "optical response and colour of a metal", "method": {"name": "r²SCAN", "program": "dft", "known_error": "In our tests on 21 metals, its reflectance near 633 nm missed the measured one by 4 percentage points in the median, but by 19 to 28 in copper, TiN and AuAl₂, and in an earlier test by 38 in VN."}, "notes": ["The spectrum is that of independent particles, without local fields or spin–orbit coupling. The free electrons' damping isn't calculated, but taken as 0.1 eV. The transitions between bands are smeared by 0.1 eV, and their lifetimes, which would smooth peaks and dips, are left out.", "A reflectance is a flat surface's at normal incidence, and the colour is that of its mirror reflection in daylight. They and ε are means over polarisations. The film is free-standing and has that mean ε, and the sunlight is AM1.5G. The sphere is far smaller than the wavelength, and a value for a range is a mean over photon energy.", "The lowest plasmon is taken as the first energy at which ε₁ rises through zero with an ε₂ under 2, or under 5 if that zero is sharp. The strongest peak of energy loss can lie far higher. Over 8 eV ε₁ often grazes zero, so the plasmon can be many eV wide, and another zero could have counted. Its energy hasn't been tested against measurement."], "structure": {"cell": {"a": 5.784, "c": 16.352}, "sites": [["Ba", "2b", 0, 0, 0.25], ["Ba", "4f", "1/3", "2/3", 0.611], ["Ca", "2a", 0, 0, 0], ["Ga", "2c", "1/3", "2/3", 0.25], ["Ga", "4f", "1/3", "2/3", 0.0978]], "relaxed_in": "r²SCAN", "starting_structure": "a calculated one from the Alexandria database"}, "values": {"unscreened_plasma_energy_of_free_electrons_eV": 1.78, "least_unscreened_plasma_energy_over_polarisations_eV": 1.62, "polarisation_of_plasmon_and_onset": "across c", "lowest_plasmon_eV": 9.62, "interband_onset_eV": null, "reflectance_percent": {"450 nm": 52, "550 nm": 52, "633 nm": 50, "650 nm": 51}, "permittivity_at_633_nm": {"ε1": 3.4, "ε2": 18}, "interband_ε2": {"0.5 eV": 28, "0.75 eV": 22, "1 eV": 20, "1.25 eV": 18, "1.5 eV": 19, "2 eV": 18, "3 eV": 13, "5 eV": 3.1}, "colour_CIELAB": {"L*": 77, "a*": -2, "b*": -1, "C*": 2}, "sunlight_absorbed_by_an_opaque_piece_percent": 50, "daylight_through_a_10_nm_film_percent": 24, "width_of_hyperbolic_range_eV": 0.0, "absorption_of_a_small_sphere_in_water_um2_per_um3": {"400 to 700 nm": 16, "700 to 1350 nm": 4.8}, "mean_interband_ε2_from_800_to_2500_nm": 20}, "ground_state": {"method": "r²SCAN", "program": "dft", "energy_above_hull_meV_per_atom": 34, "magnetic_order": "none"}, "notes_on_the_results": {"notes": ["The free electrons' plasma energy is 1.78 eV (1.9 across c and 1.6 along c). The plasmon is given for light polarised across c, where the crystal conducts best. That polarisation's ε₁ first rises through zero at 0.37 eV, but with an ε₂ of 24 that is too damped to count as a plasmon. The lowest zero that is sharp, or has little loss, is the plasmon at 9.62 eV.", "For light polarised across c, the ε₂ of the transitions between bands is already over 1 at 0.3 eV, the lowest energy that is looked at, so no onset is given. A clear window, in which it stays under 1 just above the plasmon, is looked for only where the plasmon lies under 5 eV.", "The absorption of a small sphere of it in water has no strong, clear peak between 0.5 and 5 eV, but rises to 165 μm² per μm³ by 5 eV. The sphere's plasmon needs ε₁ near −3.5 and a small ε₂.", "From 2.17 eV to 2.58 eV, ε₁ is negative for one polarisation and positive for another, and that is the widest of several such stretches. But to count as hyperbolic it has to be larger in size than ε₂ in both, and no such range is 0.05 eV wide. Within that stretch it comes nearest at 2.27 eV, where ε is 3.1 + 19i across c and −3.2 + 20i along c."]}, "run_times": {"this_property": ["r²SCAN single point with independent-particle optics (14 atoms, 192 k-points, 247 bands, k·p interpolation between the k-points): 3.0 min on 4 vCPUs (AMD EPYC)."]}}